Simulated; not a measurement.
{"formula": "Cu2SiS3", "space_group": "Cmc2_1", "property": "core-level shift in X-ray photoemission", "of": {"line": "Si 2p", "reference": "silicon, in space group 227"}, "method": {"name": "r²SCAN without spin–orbit coupling, with a core electron taken out of one atom in a supercell of 48 atoms, and the valence electrons relaxed (ΔSCF). Our own script subtracts the reference crystal's result", "program": "VASP 6.6.1, with our DFT code and pydefect 0.10.1 for a charged supercell's images", "known_error": "In our tests on 31 lines of mostly covalent crystals with a gap and no oxygen or halogen, it missed the measured shifts by 0.3 eV on average, usually too high, and by about 0.9 in diamond, AlN and ZnS, while in ionic oxides most shifts were about 1 eV too high."}, "notes": ["The hole leaves the supercell charged. The screening part includes a correction of +0.27 eV for its periodic images, with the electrons' permittivity of 7.5 to 8.3 that our DFT code gives in r²SCAN.", "Counted from the valence band's top, as the known error's measurements of such crystals are too, a shift tells as much of that top as of the atom's charge. Counted from the Fermi level, as most spectra are, the line would lie higher by up to that top's real distance from the conduction band. The top is r²SCAN's, whose error differs between kinds of state, so a small shift between two crystals with unlike tops may be the functional's.", "The reference is counted from its valence band's top, so the shift is higher than it would be from its Fermi level, by up to its gap. The reference's hole is corrected for its periodic images, and that is subtracted with it.", "A positive shift is a higher binding energy than the reference's. The initial-state part is from the level's depth in the ground state, and the screening part is positive where the hole is screened less well than in the reference. Satellites, vibrations and surfaces are left out.", "The level's depth is from the crystal's own cell, and the screening part from two runs of the supercell with the same settings, with the hole and without. There the hole's atom is a species of its own, and the others may have softer PAW files.", "The reference was calculated at its measured structure.", "The remaining notes are on the crystal's structure and ground state.", "r²SCAN puts Cu's and Ag's filled d levels too high, so such a compound's gap is typically 0.6 to 1.1 eV too narrow, and can close."], "values": {"binding_energy_from_the_valence_band_top_eV": 101.33, "binding_energy_shift_eV": 2.54, "initial_state_part_eV": 2.32, "screening_part_eV": 0.22, "counted_from": "the valence band's top", "reference_counted_from": "the valence band's top"}, "structure": {"cell": {"a": 10.912, "b": 6.351, "c": 6.043}, "sites": [["Cu", "8b", 0.1614, 0.1638, 0], ["Si", "4a", 0, 0.3309, 0.471], ["S", "4a", 0, 0.3448, 0.8429], ["S", "8b", 0.1616, 0.177, 0.375]], "relaxed_in": "r²SCAN", "starting_structure": "a calculated one from the Materials Project"}, "ground_state": {"method": "r²SCAN", "program": "our DFT code", "energy_above_hull_meV_per_atom": 8, "magnetic_order": "none"}, "run_times": {"this_property": ["Our DFT code, r²SCAN DFPT permittivity and Born charges with their ground state (12 atoms, 96 k-points, further k-points of its own for the field's response): 28 s on 16 vCPUs (AMD EPYC).", "Our DFT code, r²SCAN DFPT permittivity and Born charges with their ground state (2 atoms, 9×9×9 k-mesh, 9×9×9 k-mesh for the density and further k-points of its own for the field's response): 3 s on 4 vCPUs (AMD EPYC).", "pydefect, image-charge correction, 2 runs: 2 s each on 4 vCPUs (AMD EPYC).", "Its runs, timed or not, include those on its reference."]}}